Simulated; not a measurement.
{"film": "amorphous In–Ga–Zn oxide (In:Ga:Zn = 1:3:2)", "defect": "one H in an oxygen vacancy", "method": "Plane-wave PAW DFT in VASP 6.6.1, with the potentials In_d, Ga_d_GW, Zn, O and H, at 450 eV, in a periodic amorphous cell of about 72 metal atoms, made self-consistent at the one k-point (¼, ¼, ¼). Each run begins with a rough one in PBEsol, which in a charged cell gives a BRMIX warning, as it starts from neutral atoms. Every run is a single point at a structure that r²SCAN relaxed in our DFT code, in a cell that a learned potential had quenched. A defect's structure is a minimum from a search about one site. It needn't be the lowest there, nor its charge the stable one. The cell has one defect for about 100 O, and a uniform background cancels any charge. Its O are matched to the perfect film's by the least movement, which also names any vacant site, and a distance from the defect is from the nearest of that site and its H. r²SCAN and LAK are meta-GGAs, and HSE06 is a screened hybrid. A shift is a core electron's binding energy, as XPS sees it, less its element's mean in the perfect cell. An initial-state shift has no hole, and is that of the depth of r²SCAN's 1s level, for the metals too. A shift with the hole comes from the cost in total energy of taking an electron from one atom's O 1s, In 3d, Ga 2p or Zn 2p shell and out of the cell, while the valence electrons relax, without spin, and the atoms and the other core electrons are held. That cost less the 1s level's depth is set against its mean over eight O, or two atoms of that metal, drawn at random from the perfect cell, and the difference is added to the initial-state shift. A defect's cell is aligned with the perfect one on the levels of the half of the atoms that lie furthest from the defect. The atoms described are any hydroxyl's O, the nearest metal to any H on metal and, where electrons are trapped, the nearby metal or pair of metals whose spheres gain most s electrons in r²SCAN. Beside an H, those must also match the metals that hold the electrons in our DFT code. If that leaves no O or no metal, the most changed one is added, which is that within 4 Å whose 1s level the defect moves most, up or down. In, Ga and Zn count as bonded to O within 2.65, 2.35 and 2.5 Å, and to H within 2.45, 2.2 and 2.25, and H to O within 1.3.", "film's_making": "The film is modelled by 8 cubic, periodic and stoichiometric cells of 168 atoms, with no surface and no hydrogen of their own. A learned potential cooled each from a melt, at 10 K/ps from 1,900 to 700 K, at no pressure. r²SCAN relaxed the cells to zero pressure, though a cube keeps a shear stress of about 1 GPa, and aged them: it put a vacancy (neutral, and +2) or a proton at each O, or a hydride beside each metal atom, relaxed, undid that and relaxed again, and kept any form that was over 0.04 eV lower with no O–O or metal–metal bond. A wider search can still find lower ones. A sputtered or ALD film isn't made so, and its structure may differ.", "known_errors": "An initial-state shift can have the wrong sign beside a defect: in our first 450 or so defects, r²SCAN's hole added 0.4 to 1.0 eV at a hydroxyl, and took 0.3 to 1.0 eV from a metal with trapped electrons, 0.2 ± 0.1 from a hydride's metal and 0.1 ± 0.2 from an O beside a vacancy. Beside a charged defect that was alone, with no free carriers, the shifts would be roughly 0.2 eV higher for each positive charge and lower for each negative one, which can be 100% of them, and that isn't added. The few drawn atoms leave the zero of the shifts with a hole unsure by about 0.04 eV, or 8% of a shift of 0.5 eV. In five defects' cells, a cutoff of 600 eV or four k-points moved r²SCAN's shifts by at most 0.01 eV, or 2% of their mean size. Between gases, such shifts were within about 5% of those of PySCF with all electrons, though each metal had only two or three gases. No larger cell was tried, and no second code has repeated a film.", "lab_check": "Against hydroxyls' measured O 1s shifts in eight crystalline hydroxides and oxyhydroxides, r²SCAN's were 14% (0.16 eV) off on average, mostly too small, which passes our bar of 25%. LAK's and HSE06's were 12% off. In amorphous InGaZnO₄, ZnGa₂O₄ and ZnAl₂O₄, seven separations of O 1s from a metal's line, less the same in that metal's own oxide, were 92% (0.23 eV) off in r²SCAN, which misses that bar, though the sources themselves scatter by 0.1 to 0.3 eV. The shifts of metal–metal bonds in GaSe and InSe had the right sign and were 33% too small, but are too few for a test. No shift at a vacancy or a hydride was checked.", "series": "XPS shifts: single H atoms in oxygen vacancies in amorphous In–Ga–Zn oxide (In:Ga:Zn = 1:3:2)", "cell": {"name": "cell 6, site 122", "atoms_with_no_defect": "In12 Ga36 Zn24 O96", "side_Å": 12.77, "film's_density_g/cm³": 5.48}, "charge": "−1", "hydrogen_is": "H on metal", "metals_about_the_vacant_site_in_the_perfect_film": "Ga2Zn2", "atoms_within_4_Å_of_the_defect_or_described_below,_by_their_numbers_in_this_cell,_xyz_in_Å": "the vacant site: 0.07 -0.50 -0.35; H 167: 0.00 0.00 0.00; Ga 34: 1.55 0.39 -0.01; Zn 50: -1.82 0.00 0.74; O 84: -0.38 -1.78 -2.14; Ga 21: 0.08 -2.85 -0.69; O 135: 0.48 -2.46 1.10; O 115: 2.77 -1.01 0.11; O 112: 1.86 1.68 1.32; O 81: -1.34 1.37 2.11; O 108: 1.93 1.66 -1.34; O 160: -2.88 -1.13 -0.33; Zn 54: 0.43 1.17 2.82; O 94: -2.70 1.56 -0.30; O 83: -1.91 -1.51 2.15; Zn 66: -2.43 -1.55 -2.16; Ga 13: -1.78 2.67 0.80; O 88: 0.66 -0.68 3.42; O 142: 0.32 0.69 -3.71; Ga 44: -0.27 -2.17 2.82; Ga 24: 0.63 -1.79 -3.68; O 105: -0.58 3.57 -0.16; O 120: -1.42 -3.83 -0.37; O 137: 1.68 -3.77 -0.94; Zn 60: -1.44 1.36 -3.23; Zn 69: -2.79 -2.80 0.80; In 5: 2.48 -3.19 1.07; Ga 42: 1.39 2.06 -3.05; Zn 48: 2.39 3.18 -0.14; Zn 61: -1.27 3.52 -2.12", "about_this_form": ["Its H is bonded as at charge +1, and metals nearby trap the two further electrons. Except in Ga-rich films with no In, such forms nearly always lie over their site's form at +1 in HSE06, even with the Fermi level at the conduction edge."], "atoms": [{"line": "O 1s of atom 94", "is": "the most changed O within 4 Å", "neighbours_(and_how_many_O_each_metal_has)": "Ga at 1.82 Å (4 O), Zn at 2.07 Å (4 O), Zn at 2.15 Å (5 O), In at 2.22 Å (5 O)", "from_the_defect_Å": 3.13, "in_the_perfect_film": "Ga at 1.93 Å (4 O), Zn at 2.03 Å (5 O), Zn at 2.10 Å (4 O), In at 2.22 Å (5 O)", "moved_from_there_Å": 1.41, "initial-state_shift_in_r²SCAN_eV": -0.65, "of_which_the_change_from_the_perfect_film_eV": -1.22, "shift_with_the_hole_eV": {"r²SCAN": -0.91, "LAK": -0.95, "HSE06": -0.95}}, {"line": "Ga 2p of atom 34", "is": "the nearest metal to an H on metal", "neighbours": "O at 1.86, 1.87 and 1.89 Å; H at 1.60 Å; nearest metal Zn at 2.92 Å", "from_the_defect_Å": 1.6, "in_the_perfect_film": "O at 1.84, 1.85, 1.87 and 1.87 Å; nearest metal Zn at 2.91 Å", "moved_from_there_Å": 0.14, "initial-state_shift_in_r²SCAN_eV": 0.34, "of_which_the_change_from_the_perfect_film_eV": 0.11, "shift_with_the_hole_eV": {"r²SCAN": 0.16, "LAK": 0.17, "HSE06": 0.19}}, {"line": "Zn 2p of atom 60", "is": "a metal with a share of the trapped electrons", "neighbours": "O at 1.94 and 1.98 Å; nearest metal Zn at 2.43 Å", "from_the_defect_Å": 3.74, "in_the_perfect_film": "O at 1.97, 2.03, 2.11, 2.16 and 2.20 Å; nearest metal Zn at 2.63 Å", "moved_from_there_Å": 1.62, "s_electrons_gained_in_r²SCAN": 0.21, "initial-state_shift_in_r²SCAN_eV": 1.21, "of_which_the_change_from_the_perfect_film_eV": 0.9, "shift_with_the_hole_eV": {"r²SCAN": 0.41, "LAK": 0.38, "HSE06": 0.34}}, {"line": "Zn 2p of atom 61", "is": "a metal with a share of the trapped electrons", "neighbours": "O at 1.94, 1.99 and 2.08 Å; nearest metal Zn at 2.43 Å", "from_the_defect_Å": 4.3, "in_the_perfect_film": "O at 1.90, 1.93, 1.98 and 2.10 Å; nearest metal Ga at 2.81 Å", "moved_from_there_Å": 0.37, "s_electrons_gained_in_r²SCAN": 0.06, "initial-state_shift_in_r²SCAN_eV": 0.41, "of_which_the_change_from_the_perfect_film_eV": 0.37, "shift_with_the_hole_eV": {"r²SCAN": -0.26, "LAK": -0.31, "HSE06": -0.34}}], "other_atoms_within_4_Å": {"columns": "the atom (and its neighbours), its distance from the defect in Å, its initial-state shift in r²SCAN, and the change in that from the perfect film, in eV", "rows": ["Zn 50 (4 O and 1 H, was 4 O) 1.96 0.15 0.15", "O 84 (Ga2Zn, was Ga2Zn2) 2.25 0.42 0.19", "Ga 21 (4 O, was 5 O) 2.38 0.09 0.07", "O 135 (InGa2, was InGa2Zn) 2.48 -0.28 0.13", "O 115 (InGa2) 2.79 0.09 -0.03", "O 112 (GaZn3) 2.83 0.20 -0.09", "O 81 (Ga2Zn2, was GaZn2) 2.85 0.38 0.09", "O 108 (Ga2Zn) 2.87 0.09 -0.08", "O 160 (GaZn3) 3.02 -0.55 -0.11", "Zn 54 (4 O) 3.09 0.23 0.04", "O 83 (Ga2Zn2) 3.25 0.28 -0.13", "Zn 66 (4 O) 3.26 -0.47 -0.28", "Ga 13 (4 O) 3.31 -0.09 -0.31", "O 88 (InGaZn) 3.55 -0.08 0.00", "O 142 (Ga2Zn) 3.56 0.45 0.21", "Ga 44 (5 O) 3.58 0.12 0.11", "Ga 24 (4 O) 3.61 0.11 0.20", "O 105 (Ga2Zn) 3.62 0.28 0.15", "O 120 (InGaZn2) 3.66 -0.15 0.20", "O 137 (InGa2Zn, was InGaZn) 3.70 0.17 0.28", "Zn 69 (5 O) 3.85 -0.16 -0.13", "In 5 (6 O) 3.89 -0.15 0.21", "Ga 42 (4 O) 3.93 0.13 0.03", "Zn 48 (4 O) 3.98 0.27 0.02"]}, "initial-state_shifts_in_r²SCAN_of_the_cell's_95_O": {"mean_change_from_the_perfect_film_of_the_14_within_4_Å_eV": -0.03, "greatest_eV": {"here": 0.79, "at_the_same_sites_in_the_perfect_film": 0.85}, "number_over_+0.8_eV": {"here": 0, "at_the_same_sites_in_the_perfect_film": 1}}, "rough_addition_to_the_shifts_beside_the_defect_if_it_were_alone,_with_no_background_or_free_carriers,_as_a_point_charge_in_the_film's_calculated_static_permittivity_eV": -0.24, "mean_seconds_for_one_hole_on_16_vCPUs,_with_the_last_two_starting_from_r²SCAN's_orbitals": {"the start in PBEsol": 236, "r²SCAN": 401, "LAK": 366, "HSE06": 2696}, "run_times": ["r²SCAN ground state, with core levels and field gradients, in VASP, 2 runs (168 atoms): 915 to 1,169 s each on 16 vCPUs (AMD EPYC).", "single points with a core hole in r²SCAN, then LAK, then HSE06, in VASP, 4 runs (168 atoms): 2,723 to 4,726 s each on 16 vCPUs (AMD EPYC, Intel Xeon).", "LAK ground state, with core levels and field gradients, in VASP (168 atoms): 1,068 s on 16 vCPUs (AMD EPYC).", "HSE06 ground state, with core levels and field gradients, in VASP (168 atoms): 2,282 s on 16 vCPUs (AMD EPYC)."]}